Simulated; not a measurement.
{"formula": "Cu2Ti3O8", "space_group": "C2/m", "property": "surface energy and band edges", "of": {"face": "(1 1 0)", "termination": "O, with O at 0.21 Å and Cu at 0.57 Å beneath it as cut"}, "method": {"name": "r²SCAN on a slab, with HSE06 for the band edges that are marked so", "program": "dft", "known_error": "Magnets with a gap are untested, and on ten faces of other crystals ionisation energies were on average 0.8 eV too low in r²SCAN and 0.4 eV off in HSE06, and up to 1.7 and 1.1 too low."}, "notes": ["The slab was started in the crystal's magnetic order, and no other was tried at the face.", "The moments are sizes, for each element's outermost atoms, however deep those lie. Each is within a sphere whose radius is about 0.4 of its atom's shortest bond, so a change in that bond at the face changes the value by that alone.", "The cut breaks 7.0 Cu–O (1.99 Å) and 7.0 Ti–O (1.87 Å) bonds per nm², for the two new faces together.", "The slab's atoms weren't shaken in DFT, so any distortion that orders the orbitals at the face may have been missed. In our tests with a U on six faces whose ions have a choice of orbitals, shaking lowered two surface energies, by 12 and 23%.", "The slab is bare and stoichiometric. A learned potential (PET-OMat) chose its cut and starting positions, from which r²SCAN relaxed it, with its middle held. A reconstruction may have been missed.", "The remaining notes are on the crystal's structure and ground state.", "r²SCAN can choose the wrong magnetic order, or give one to a crystal that really has none."], "caution": "The crystal's structure or ground state is in some doubt; see the notes after the results.", "values": {"surface_energy_J_per_m2": 0.93, "ionisation_energy_eV": 7.05, "electron_affinity_eV": 5.89, "ionisation_energy_hse06_eV": 8.36, "electron_affinity_hse06_eV": 4.75, "gap_at_face_eV": 1.16, "tensile_surface_stress_averaged_over_directions_N_per_m": 0.7, "outer_atoms_move_out_from_slab_middle_A": {"O": 0.11}, "moment_within_spheres_of_topmost_atoms_μB": {"Cu": 0.63}, "their_moment_within_spheres_in_the_crystal_μB": {"Cu": 0.66}}, "structure": {"cell": {"a": 9.652, "b": 5.802, "c": 5.111, "beta": 99.85}, "sites": [["Cu", "4i", 0.2796, 0, 0.9474], ["Ti", "2a", 0, 0, 0], ["Ti", "4h", 0, 0.263, 0.5], ["O", "4i", 0.099, 0, 0.3549], ["O", "4i", 0.3956, 0, 0.62], ["O", "8j", 0.1223, 0.2313, 0.8633]], "relaxed_in": "r²SCAN", "starting_structure": "a calculated one from the Open Quantum Materials Database", "slab": {"atoms": 65, "thickness_A": 24.8, "surface_cell": {"a": 5.11, "b": 5.63, "gamma": 81.6}}}, "ground_state": {"method": "r²SCAN", "program": "dft", "energy_above_hull_meV_per_atom": 92, "magnetic_order": "antiferromagnetic"}, "notes_on_the_results": {"notes": ["The remaining notes are on the crystal's structure and ground state.", "Without a U, the gap in r²SCAN of a compound with moments on an open d shell can be several times too narrow."]}, "run_times": {"this_property": ["The learned potential PET-OMat, first guess at the structure, which DFT may not use (13 atoms): 8 s on 4 vCPUs (Intel Xeon).", "The learned potential PET-OMat, screening and relaxations of candidate slabs, 4 runs: from 59 s (at most 96 atoms, 1 face) to 4.3 min (at most 96 atoms, 13 faces) on 16 vCPUs (Intel Xeon), summing to 8.8 min.", "r²SCAN relaxation in a fixed cell, 6 runs (spin-polarised, cell with vacuum): from 71 s (39 atoms, 12 k-points, 6 steps) to 3.4 min (78 atoms, 9 k-points, 7 steps) on 16 vCPUs (Intel Xeon), summing to 14 min.", "r²SCAN single point, 10 runs (spin-polarised): from 14 s (39 atoms, 12 k-points, cell with vacuum) to 3.5 min (65 atoms, 30 k-points, cell with vacuum) on 16 vCPUs, summing to 15 min.", "r²SCAN single point, 2 runs (13 atoms, spin-polarised): 40 s (80 k-points) and 46 s (96 k-points) on 4 vCPUs (Intel Xeon).", "r²SCAN single point with band energies, 3 runs (spin-polarised, cell with vacuum): from 1.7 min (65 atoms, 30 k-points, bands at 28 k-points) to 5.3 min (78 atoms, 12 k-points, bands at 29 k-points) on 16 vCPUs, summing to 11 min.", "r²SCAN single point with band energies (13 atoms, 50 k-points, bands at 1 k-point, spin-polarised): 17 s on 4 vCPUs (Intel Xeon).", "HSE06 single point with band energies (13 atoms, 50 k-points, bands at 4 k-points, spin-polarised): 35 s on 16 vCPUs (Intel Xeon).", "HSE06 single point, 3 runs (spin-polarised, cell with vacuum): from 1.9 min (52 atoms, 6 k-points) to 3.7 min (39 atoms, 9 k-points) on 16 vCPUs, summing to 7.7 min.", "Together these used 15 vCPU-hours.", "These runs were for 3 cuts of its faces together."]}}